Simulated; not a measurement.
{"formula": "Sc4SbTe2Se", "space_group": "P2/m", "property": "plasma frequency and Fermi velocity", "method": {"name": "r²SCAN", "program": "The DFT code and BoltzTraP2 26.3.1", "known_error": "In our tests on 28 metals, its plasma frequencies missed the measured ones by 13% in the median and were mostly too high, most of all in the magnets Fe and FeSn, at 1.7 and 2.6 times the measured."}, "notes": ["BoltzTraP2 interpolated the bands from 2194 irreducible k-points. The sums over the Fermi surface are at 300 K, without spin–orbit coupling. The plasma frequency is Drude's, unscreened. All electrons are taken to have one mean free path λ, which isn't calculated. Correlations that make electrons heavier are left out."], "structure": {"cell": {"a": 7.073, "b": 4.074, "c": 7.126, "beta": 109.24}, "sites": [["Sc", "2m", 0.2727, 0, 0.7804], ["Sc", "2n", 0.2561, 0.5, 0.2281], ["Sb", "1a", 0, 0, 0], ["Te", "1f", 0, 0.5, 0.5], ["Te", "1g", 0.5, 0, 0.5], ["Se", "1e", 0.5, 0.5, 0]], "relaxed_in": "r²SCAN", "starting_structure": "a calculated one from the Alexandria database"}, "values": {"plasma_frequency_eV": 3.19, "rms_fermi_velocity_1e5_m_per_s": 4.09, "resistivity_times_mean_free_path_1e-16_ohm_m2": 21.0, "lowest_plasma_frequency_eV": 2.69, "highest_plasma_frequency_eV": 3.57, "resistivity_times_mean_free_path_along_best_axis_1e-16_ohm_m2": 17.2, "resistivity_times_mean_free_path_along_worst_axis_1e-16_ohm_m2": 29.2}, "ground_state": {"method": "r²SCAN", "program": "dft", "energy_above_hull_meV_per_atom": 60, "magnetic_order": "none"}, "notes_on_the_results": {"notes": ["The plasma frequency is 3.57 eV along b, 3.25 at 17° from a and 2.69 at 17° from the normal to the ab plane, with a root mean square of 3.19. On their own k-mesh, these sums have 0.56 states per eV and atom at the Fermi level.", "The resistivity times λ is 17.2 × 10⁻¹⁶ Ω m² along b, 19.9 at 20° from a and 29.2 at 20° from the normal to the ab plane, with a harmonic mean of 21.0."]}, "run_times": {"this_property": ["r²SCAN single point with band energies, 7 runs (8 atoms, 240 k-points): from 9 s (bands at 113 k-points) to 41 s (bands at 2,194 k-points) on 16 vCPUs (AMD EPYC), summing to 2.0 min.", "BoltzTraP2, band interpolation and Boltzmann transport, 4 runs (8 atoms, 6 bands): from 3 s (113 irreducible k-points) to 22 s (2,194 irreducible k-points) on 4 vCPUs (AMD EPYC), summing to 33 s.", "Together these used 35 vCPU-minutes."]}}